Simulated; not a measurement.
{"formula": "Fe3Co3Si2", "space_group": "R3m", "property": "optical response and colour of a metal", "method": {"name": "r²SCAN", "program": "dft", "known_error": "In our tests on 21 metals, its reflectance near 633 nm missed the measured one by 4 percentage points in the median, but by 19 to 28 in copper, TiN and AuAl₂, and in an earlier test by 38 in VN."}, "notes": ["The spectrum is that of independent particles, without local fields or spin–orbit coupling. The free electrons' damping isn't calculated, but taken as 0.1 eV. The transitions between bands are smeared by 0.1 eV, and their lifetimes, which would smooth peaks and dips, are left out.", "A reflectance is a flat surface's at normal incidence, and the colour is that of its mirror reflection in daylight. They and ε are means over polarisations. The film is free-standing and has that mean ε, and the sunlight is AM1.5G. The sphere is far smaller than the wavelength, and a value for a range is a mean over photon energy.", "These are the figures of the magnetic order that is given, and can change much with that order. The plasma energy and colour can be far off if the moments are false.", "The lowest plasmon is taken as the first energy at which ε₁ rises through zero with an ε₂ under 2, or under 5 if that zero is sharp. The strongest peak of energy loss can lie far higher.", "The remaining notes are on the crystal's structure and ground state.", "r²SCAN can give a metal moments that are too large, or that the real one lacks, and can choose the wrong order."], "structure": {"cell": {"a": 3.943, "c": 19.337}, "sites": [["Fe", "3a", 0, 0, 0], ["Fe", "3a", 0, 0, 0.1241], ["Fe", "3a", 0, 0, 0.4988], ["Co", "3a", 0, 0, 0.373], ["Co", "3a", 0, 0, 0.6244], ["Co", "3a", 0, 0, 0.8755], ["Si", "3a", 0, 0, 0.2483], ["Si", "3a", 0, 0, 0.7504]], "relaxed_in": "r²SCAN", "starting_structure": "a calculated one from the Materials Project"}, "values": {"unscreened_plasma_energy_of_free_electrons_eV": 5.26, "least_unscreened_plasma_energy_over_polarisations_eV": 4.84, "polarisation_of_plasmon_and_onset": "across c", "lowest_plasmon_eV": 1.1, "interband_onset_eV": null, "width_of_clear_window_above_plasmon_eV": 0.0, "reflectance_percent": {"450 nm": 60, "550 nm": 59, "633 nm": 54, "650 nm": 54}, "permittivity_at_633_nm": {"ε1": 11, "ε2": 26}, "interband_ε2": {"0.5 eV": 14, "0.75 eV": 3.7, "1 eV": 2.1, "1.25 eV": 9.1, "1.5 eV": 14, "2 eV": 26, "3 eV": 13, "5 eV": 6.7}, "colour_CIELAB": {"L*": 81, "a*": -5, "b*": -1, "C*": 5}, "sunlight_absorbed_by_an_opaque_piece_percent": 43, "daylight_through_a_10_nm_film_percent": 14, "width_of_hyperbolic_range_eV": 0.0, "absorption_of_a_small_sphere_in_water_um2_per_um3": {"400 to 700 nm": 13, "700 to 1350 nm": 6.9}, "mean_interband_ε2_from_800_to_2500_nm": 7.3}, "ground_state": {"method": "r²SCAN", "program": "dft", "energy_above_hull_meV_per_atom": 0, "magnetic_order": "ferromagnetic"}, "notes_on_the_results": {"notes": ["The free electrons' plasma energy is 5.26 eV (5.5 across c and 4.8 along c). The plasmon is given for light polarised across c, where the crystal conducts best. With the transitions between bands, the lowest plasmon lies at 1.10 eV, where that polarisation's ε₁ rises through zero and ε₂, with the free electrons' part, is 4.5. With such a loss a zero counts only if its width is under a fifth of its energy, and this one's width is 0.10 eV, which depends on the assumed damping. By axis, the lowest plasmons are: 1.10 eV across c and 1.11 eV along c.", "Up to 8 eV, the mean ε₂ of the transitions between bands has local peaks of 31 at 2.2 eV and 8.4 at 6.8 eV. For light polarised across c, the ε₂ of the transitions between bands is already over 1 at 0.3 eV, the lowest energy that is looked at, so no onset is given. It is over 1 at the plasmon, so no clear window, in which it would stay under 1, opens there.", "Between 0.5 and 5 eV, a small sphere of it in water absorbs with its most prominent peak at 1.07 eV, where its cross-section for each volume is 26 μm² per μm³ and ε is −3.2 + 4.3i for the polarisation that absorbs most. By 5 eV that cross-section has risen further, to 60. The sphere's plasmon needs ε₁ near −3.5 and a small ε₂.", "From 2.29 eV to 2.35 eV, ε₁ is negative for one polarisation and positive for another, and that is the widest of several such stretches. But to count as hyperbolic it has to be larger in size than ε₂ in both, and no such range is 0.05 eV wide. Within that stretch it comes nearest at 2.32 eV, where ε is 1.7 + 32i across c and −1.1 + 29i along c."]}, "run_times": {"this_property": ["r²SCAN single point with independent-particle optics (8 atoms, 1,323 k-points, 60 empty bands, spin-polarised): 52 min on 4 vCPUs (Intel Xeon Platinum 8259CL)."]}}